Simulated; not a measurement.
{"formula": "Al5C3N", "space_group": "P6_3/mmc", "property": "Bader charges", "method": {"name": "r²SCAN, with Bader's analysis of the density", "program": "our DFT code", "known_error": "In our tests on over 100 crystals, our DFT code's and VASP's mean charges of an element differed by 0.01 e in the median, and by about 0.3 e at most, in perchlorates, where our DFT code's match a calculation with all the electrons."}, "notes": ["Sites are numbered by element in the order of the structure's list, and are given only where an element's atoms differ by 0.05 e or more.", "A Bader charge is not an oxidation state: in a salt it's usually smaller, and in an alloy it also counts how the atoms share the space.", "Our own script averages the atoms' charges, and gives any maximum of the density on a bond between two like atoms of a non-metal or metalloid to those atoms.", "The remaining notes are on the crystal's structure and ground state.", "A measured crystal that otherwise matches it is reported with a distortion to a lower symmetry, which the calculated one lacks.", "The gap in r²SCAN is typically 20 to 30% too narrow, by our tests."], "structure": {"cell": {"a": 3.328, "c": 20.805}, "sites": [["Al", "2c", "1/3", "2/3", 0.25], ["Al", "4e", 0, 0, 0.1541], ["Al", "4f", "1/3", "2/3", 0.0479], ["C", "2a", 0, 0, 0], ["C", "4f", "1/3", "2/3", 0.1401], ["N", "2b", 0, 0, 0.25]], "relaxed_in": "r²SCAN", "starting_structure": "a calculated one from the Alexandria database"}, "values": {"mean_charges_e": {"Al": 2.4, "C": -3.15, "N": -2.56}, "charges_of_unlike_sites_e": {"Al1": 2.49, "Al2": 2.42, "Al3": 2.34}, "mean_basin_volumes_Å3": {"Al": 4.2, "C": 20.8, "N": 16.3}}, "ground_state": {"method": "r²SCAN", "program": "our DFT code", "energy_above_hull_meV_per_atom": 47, "magnetic_order": "none"}, "run_times": {"this_property": ["Our DFT code, r²SCAN single point with Bader charges (18 atoms, 242 k-points): 12 s on 4 vCPUs (AMD EPYC)."]}}